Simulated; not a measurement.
{"formula": "ScRhPtGa", "space_group": "I-4m2", "property": "relaxed structure and formation energy", "method": {"name": "r²SCAN", "program": "our DFT code", "known_error": "On alloys and other crystals with few anions or none in our tests, it missed measured formation enthalpies by 0.05 eV per atom and volumes by 1.5% on average. Its competing phases and elements may have used any of our builds. Put on one zero, their energies agreed within 0.13 meV per atom in nine of ten, but about one magnetic run in fifty ended in another state."}, "notes": ["A learned potential took the relaxation's first steps, and DFT finished it. No distortion of lower symmetry was looked for, except any that an order of spins or orbitals brings, so the crystal may be unstable against one.", "The values with spin–orbit coupling rest on a further run, with no atom moved. All the others leave it out. In our tests on six compounds, our DFT code and VASP differed by 0.01 eV per atom on average in the coupling's effect on the formation energy.", "The hull is built from a list of measured and predicted phases of these elements, in the same method. Most of those were relaxed by a learned potential and then loosely by DFT, which in a few left the potential's cell as it was.", "In our tests the cohesive energies of 22 transition metals missed by 0.4 eV per atom on average, and a compound carries its elements' errors in proportion.", "The states at the Fermi level are averaged over about 0.1 eV.", "The formation energy is relative to hcp Sc (ferromagnetic in r²SCAN, unlike the real metal; the moments lower that metal by about 40 meV per Sc atom), fcc Rh, fcc Pt and α-Ga.", "Our list of phases has no other structure of this formula, so none was compared."], "structure": {"cell": {"a": 4.168, "c": 7.072}, "sites": [["Sc", "2a", 0, 0, 0], ["Rh", "2c", 0, 0.5, 0.25], ["Pt", "2d", 0, 0.5, 0.75], ["Ga", "2b", 0, 0, 0.5]], "relaxed_in": "r²SCAN", "before_relaxation": {"source": "a calculated one from the Alexandria database", "space_group": "I-4m2", "cell": {"a": 4.202, "c": 7.125}, "sites": [["Sc", "2a", 0, 0, 0], ["Rh", "2c", 0, 0.5, 0.25], ["Pt", "2d", 0, 0.5, 0.75], ["Ga", "2b", 0, 0, 0.5]]}}, "values": {"formation_energy_eV_per_atom": -1.046, "energy_above_hull_meV_per_atom": 31, "cohesive_energy_eV_per_atom": 5.54, "band_gap_eV": 0.0, "states_at_fermi_level_per_eV_per_atom": 0.24, "unenhanced_sommerfeld_coefficient_mJ_per_K2_per_mol_of_atoms": 0.56, "density_g_per_cm3": 11.16, "volume_Å3_per_atom": 15.36, "magnetic_order": "none", "formation_energy_with_spin_orbit_eV_per_atom": -1.031, "band_gap_with_spin_orbit_eV": 0.0, "states_at_fermi_level_with_spin_orbit_per_eV_per_atom": 0.24, "dimensions_of_bonding": 3, "is_polar": false, "nearest_neighbours_Å": {"Rh–Ga": 2.73, "Sc–Pt": 2.73, "Sc–Rh": 2.73}, "neighbours": {"Sc": "4 Rh at 2.73 Å, 4 Pt at 2.73 Å and 4 Ga at 2.95 Å [cuboctahedron]", "Rh": "4 Sc at 2.73 Å, 4 Ga at 2.73 Å and 4 Pt at 2.95 Å [cuboctahedron]", "Pt": "4 Sc at 2.73 Å, 4 Ga at 2.73 Å and 4 Rh at 2.95 Å [cuboctahedron]", "Ga": "4 Rh at 2.73 Å, 4 Pt at 2.73 Å and 4 Sc at 2.95 Å [cuboctahedron]"}, "lowest_mixture_of_other_formulas": [{"formula": "ScRh2Ga", "space_group": "Fm-3m", "share_of_atoms": 0.423, "formation_energy_eV_per_atom": -1.038, "structure_is_from": "the Materials Project"}, {"formula": "Sc4Pt7Ga6", "space_group": "Im-3m", "share_of_atoms": 0.327, "formation_energy_eV_per_atom": -1.093, "structure_is_from": "Alexandria"}, {"formula": "ScPt2", "space_group": "I4_1/amd", "share_of_atoms": 0.173, "formation_energy_eV_per_atom": -1.218, "structure_is_from": "Alexandria"}, {"formula": "ScRh4Ga3", "space_group": "R-3m", "share_of_atoms": 0.077, "formation_energy_eV_per_atom": -0.897, "structure_is_by_analogy": true}], "energy_above_that_mixture_meV_per_atom": 31}, "notes_on_the_results": {"notes": ["No lower state came from starting with parallel spins."]}, "run_times": {"relaxation_and_ground_state": ["The learned potential PET-MAD, first guess at the structure, which DFT may not use (4 atoms): 14 s on 4 vCPUs (AMD EPYC).", "Our DFT code, r²SCAN single point, 4 runs (4 atoms): from 7 s (600 k-points, light settings) to 10 s (600 k-points, spin-polarised, light settings) on 4 vCPUs (AMD EPYC), summing to 33 s.", "Our DFT code, r²SCAN relaxation (4 atoms, 600 k-points, 4 steps): 12 s on 4 vCPUs (AMD EPYC).", "Our DFT code, r²SCAN relaxation (4 atoms, 3,456 k-points, 5 steps): 16 s on 16 vCPUs (AMD EPYC).", "Our DFT code, r²SCAN single point with band energies (4 atoms, 800 k-points, bands at 301 k-points): 16 s on 4 vCPUs (AMD EPYC).", "Our DFT code, r²SCAN single point with density of states (4 atoms, 14×14×14 k-mesh): 19 s on 4 vCPUs (AMD EPYC).", "Our DFT code, r²SCAN+SOC single point with density of states (4 atoms, 14×14×14 k-mesh): 20 s on 16 vCPUs (AMD EPYC).", "Together these used 16 vCPU-minutes."]}}